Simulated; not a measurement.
{"formula": "NiPtAu2", "space_group": "R3m", "property": "plasma frequency and Fermi velocity", "method": {"name": "r²SCAN", "program": "The DFT code and BoltzTraP2 26.3.1", "known_error": "In our tests on 28 metals, its plasma frequencies missed the measured ones by 13% in the median and were mostly too high, most of all in the magnets Fe and FeSn, at 1.7 and 2.6 times the measured."}, "notes": ["BoltzTraP2 interpolated the bands from 1250 irreducible k-points. The sums over the Fermi surface are at 300 K, without spin–orbit coupling. The plasma frequency is Drude's, unscreened. All electrons are taken to have one mean free path λ, which isn't calculated. Correlations that make electrons heavier are left out.", "These are the figures of the magnetic order that is given, and can change much with that order.", "The remaining notes are on the crystal's structure and ground state.", "r²SCAN can give a metal moments that are too large, or that the real one lacks, and can choose the wrong order."], "values": {"plasma_frequency_eV": 5.75, "rms_fermi_velocity_1e5_m_per_s": 6.94, "resistivity_times_mean_free_path_1e-16_ohm_m2": 10.8, "lowest_plasma_frequency_eV": 3.51, "highest_plasma_frequency_eV": 6.6, "resistivity_times_mean_free_path_along_best_axis_1e-16_ohm_m2": 8.11, "resistivity_times_mean_free_path_along_worst_axis_1e-16_ohm_m2": 30.9}, "structure": {"cell": {"a": 2.815, "c": 27.182}, "sites": [["Ni", "3a", 0, 0, 0], ["Pt", "3a", 0, 0, 0.2609], ["Au", "3a", 0, 0, 0.504], ["Au", "3a", 0, 0, 0.7444]], "relaxed_in": "r²SCAN", "starting_structure": "a calculated one from the Alexandria database"}, "ground_state": {"method": "r²SCAN", "program": "dft", "energy_above_hull_meV_per_atom": 77, "magnetic_order": "antiferromagnetic"}, "notes_on_the_results": {"notes": ["The plasma frequency is 6.60 eV in the ab plane and 3.51 along c, with a root mean square of 5.75. On their own k-mesh, these sums have 0.41 states per eV and atom at the Fermi level.", "The resistivity times λ is 8.11 × 10⁻¹⁶ Ω m² in the ab plane and 30.9 along c, with a harmonic mean of 10.8."]}, "run_times": {"this_property": ["r²SCAN single point with band energies, 9 runs (8 atoms, 1,728 k-points, spin-polarised): from 26 s (bands at 320 k-points) to 2.1 min (bands at 417 k-points) on 16 vCPUs, summing to 8.9 min.", "BoltzTraP2, band interpolation and Boltzmann transport, 4 runs (8 atoms, 22 bands): from 25 s (438 irreducible k-points) to 54 s (1,250 irreducible k-points) on 4 vCPUs (Intel Xeon), summing to 2.5 min.", "Together these used 2.6 vCPU-hours."]}}